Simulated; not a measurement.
{"formula": "BaAg2SiTe2Se2", "space_group": "C2", "property": "spin–orbit splittings at the band edges", "method": {"name": "r²SCAN with spin–orbit coupling", "program": "dft", "known_error": "In our tests on 11 semiconductors with no atom heavier than tellurium, r²SCAN's split-off energies were typically 5% under the measured ones (in Carrier and Wei, arXiv:cond-mat/0403409), while its gaps are usually too narrow, and its spin splittings have had only one test against measurement (Sakano et al., arXiv:1205.3005)."}, "notes": ["The bands, and so the gap, were made self-consistent with spin–orbit coupling, with no atom moved.", "Coordinates of k are in the reciprocal axes of the conventional cell.", "The remaining notes are on the crystal's structure and ground state.", "r²SCAN+rVV10 puts Cu's and Ag's filled d levels too high, so such a compound's gap is typically 0.6 to 1.1 eV too narrow, and can close."], "caution": "Some of these results are doubtful; see the notes after them.", "values": {"r²SCAN_gap_without_the_coupling_eV": 0.39, "r²SCAN_gap_with_the_coupling_eV": 0.4, "valence_top_at": "near k = (0.98, 0, 0.01)", "conduction_bottom_at": "near k = (0.98, 0, 0.01)", "valence_spin_splitting_meV": 7, "valence_spin_splitting_coefficient_α_eV_Å": 0.29, "conduction_spin_splitting_meV": 5, "conduction_spin_splitting_coefficient_α_eV_Å": 0.21}, "structure": {"cell": {"a": 11.066, "b": 7.458, "c": 7.248, "beta": 129.98}, "sites": [["Ag", "4c", 0.1793, 0, 0.1977], ["Ba", "2a", 0, 0.4859, 0], ["Si", "2b", 0, 0.0245, 0.5], ["Te", "4c", 0.1539, 0.8118, 0.8509], ["Se", "4c", 0.1618, 0.195, 0.4782]], "relaxed_in": "r²SCAN+rVV10", "starting_structure": "a calculated one from the Open Quantum Materials Database"}, "ground_state": {"method": "r²SCAN+rVV10", "program": "dft", "energy_above_hull_meV_per_atom": 47, "magnetic_order": "none"}, "notes_on_the_results": {"notes": ["r²SCAN's gap with the coupling, 0.40 eV, is well under HSE06's with spin–orbit coupling, 0.78, which can make the spin splittings many times too large.", "Without the coupling, neither edge is a threefold level that lies clear of the other bands, so no split-off energy is given.", "Spins at the valence edge: the band's two branches lie 6.6 meV apart. The edge lies 0.012 Å⁻¹ from the zone-boundary point k = (1, 0, 0), where time reversal makes them meet, and 1.7 meV higher than the band there. Near that point they part by 2αk, with a linear coefficient α of 0.29 eV Å roughly along [1 0 0] and next to nothing across it. The spins keep mostly to one axis, roughly along [2 0 3]. Their component along it makes up 100% of their squared length, with each direction of k weighted by its splitting squared. Rashba's pattern makes up 29% of the spins' squared length, with the same weights.", "Spins at the conduction edge: the band's two branches lie 4.9 meV apart. The edge lies 0.012 Å⁻¹ from the zone-boundary point k = (1, 0, 0), where time reversal makes them meet, and under 1 meV lower than the band there. Near that point they part by 2αk, with a linear coefficient α of 0.21 eV Å along [3 0 −1], 0.07 along [0 1 0], and next to nothing at right angles to both. The spins mix Rashba's pattern with a radial one. Their component along any one axis makes up at most 89% of their squared length, with each direction of k weighted by its splitting squared. Rashba's pattern makes up 21% of the spins' squared length, with the same weights."]}, "run_times": {"this_property": ["r²SCAN single point, 2 runs (8 atoms): 11 s (45 k-points) and 22 s (180 k-points) on 4 vCPUs (AMD EPYC).", "r²SCAN single point with band energies (8 atoms, 105 k-points, bands at 150 k-points): 19 s on 16 vCPUs (AMD EPYC).", "r²SCAN single point with band energies (8 atoms, 105 k-points, bands at 5 k-points): 15 s on 4 vCPUs (AMD EPYC).", "r²SCAN+SOC single point with band energies (8 atoms, 4×4×4 k-mesh, with a search for the band edges over many further k-points): 40 s on 16 vCPUs (AMD EPYC).", "Together these used 19 vCPU-minutes."]}}